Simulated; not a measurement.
{"formula": "YZnAl3", "space_group": "I4mm", "property": "electric field gradients and quadrupole couplings", "method": {"name": "r²SCAN", "program": "dft", "known_error": "In our tests on 74 crystals, 83 quadrupole couplings of various elements lay typically 10% from the measured ones, and within 25% four times in five, though small ones can be far off."}, "notes": ["The gradients are for atoms at rest. Vzz is the tensor's principal value of largest size. A coupling is the size of eQVzz/h, for the isotope's tabulated quadrupole moment Q (Stone, IAEA, INDC(NDS)-0833, 2021). A site's number counts its element's sites in the structure's order."], "caution": "Some of these results are doubtful; see the notes after them.", "structure": {"cell": {"a": 4.141, "c": 10.963}, "sites": [["Y", "2a", 0, 0, 0], ["Zn", "2a", 0, 0, 0.3894], ["Al", "2a", 0, 0, 0.6073], ["Al", "4b", 0, 0.5, 0.2554]], "relaxed_in": "r²SCAN", "starting_structure": "a calculated one from the Alexandria database"}, "values": {"sites": {"Y": {"Vzz_1e21_V_per_m2": 3.45, "asymmetry": 0.0}, "Zn": {"Vzz_1e21_V_per_m2": -0.3, "asymmetry": 0.0, "isotope": "67Zn", "quadrupole_coupling_size_MHz": 0.898, "highest_NQR_line_MHz": 0.269}, "Al1": {"Vzz_1e21_V_per_m2": -0.79, "asymmetry": 0.0, "Vzz_axis": "along c (towards a neighbouring Zn)", "isotope": "27Al", "quadrupole_coupling_size_MHz": 2.8, "highest_NQR_line_MHz": 0.841}, "Al2": {"Vzz_1e21_V_per_m2": -1.2, "asymmetry": 0.24, "Vzz_axis": "along c", "isotope": "27Al", "quadrupole_coupling_size_MHz": 4.25, "highest_NQR_line_MHz": 1.26}}}, "ground_state": {"method": "r²SCAN", "program": "dft", "energy_above_hull_meV_per_atom": 33, "magnetic_order": "none"}, "notes_on_the_results": {"notes": ["By Löwdin's projections, Al1's p orbital along the axis of Vzz holds 0.92 electrons, and the two across it 0.82 each on average; Al2's p orbital along the axis of Vzz holds 0.93 electrons, and the two across it 0.77 each on average. These counts move charge from anions to cations, so they compare only between sites with like neighbours, and to about 0.03 electron. In our tests an imbalance of under 0.2 electron followed the gradient poorly.", "At Y and Zn, a coarser mesh of k-points may change the gradient by up to a quarter, or by 0.04 × 10²¹ V/m² where it is small."]}, "run_times": {"this_property": ["r²SCAN single point with electric field gradients, 2 runs (5 atoms): 14 s (1,944 k-points) and 27 s (4,000 k-points) on 4 vCPUs (AMD EPYC).", "r²SCAN single point (5 atoms, 864 k-points): 10 s on 4 vCPUs (AMD EPYC).", "Together these used 3.4 vCPU-minutes."]}}